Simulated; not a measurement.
{"formula": "Bi2CoRuO8", "space_group": "Cmmm", "property": "relaxed structure and formation energy", "method": {"name": "r²SCAN+U (U = 2.3 eV on Co)", "program": "dft", "known_error": "On oxides and halides with a U in our tests, it missed measured formation enthalpies by 0.03 eV per atom and volumes by 1% on average. Its competing phases and elements may have used any of our builds. Put on one zero, their energies agreed within 0.13 meV per atom in nine of ten, but about one magnetic run in fifty ended in another state."}, "notes": ["A learned potential took the relaxation's first steps, and DFT finished it. No distortion of lower symmetry was looked for, except any that an order of spins or orbitals brings, so the crystal may be unstable against one.", "The values with spin–orbit coupling rest on a further run, with no atom moved and the spins started along c. All the others leave it out. In our tests on four compounds of Pb, formation energies lay 0.12 eV per atom below measured enthalpies on average without the coupling, and 0.03 below with it.", "The hull is built from a list of measured and predicted phases of these elements, in the same method. Most of those were relaxed by a learned potential and then loosely by DFT, which in a few left the potential's cell as it was.", "The energies of the metals with a U, and of O₂, F₂ and Cl₂, each have a shift that is fitted to measured formation enthalpies.", "A label such as O1 counts that element's sites, in the structure's order.", "Our list of phases has no other structure of this formula, so none was compared.", "Its gap is called direct or indirect in the zone of the magnetic cell, which is twice as large as the crystal's primitive cell and folds its bands.", "The magnetic orders were compared without spin–orbit coupling, which is strong on Ru, and can change which is lowest.", "r²SCAN+U can choose the wrong magnetic order, or give one to a crystal that really has none."], "caution": "Some of these results are doubtful; see the notes after them.", "structure": {"cell": {"a": 6.673, "b": 6.637, "c": 6.667}, "sites": [["Bi", "4k", 0, 0, 0.247], ["Co", "2b", 0.5, 0, 0], ["Ru", "2c", 0.5, 0, 0.5], ["O", "4g", 0.2044, 0, 0], ["O", "4h", 0.2072, 0, 0.5], ["O", "8n", 0, 0.3181, 0.2653]], "relaxed_in": "r²SCAN+U (U = 2.3 eV on Co)", "before_relaxation": {"source": "a calculated one from the Alexandria database", "space_group": "Cmmm", "cell": {"a": 6.754, "b": 6.806, "c": 6.766}, "sites": [["Bi", "4k", 0, 0, 0.2467], ["Co", "2b", 0.5, 0, 0], ["Ru", "2c", 0.5, 0, 0.5], ["O", "4g", 0.2088, 0, 0], ["O", "4h", 0.2114, 0, 0.5], ["O", "8n", 0, 0.3212, 0.2674]]}}, "values": {"formation_energy_eV_per_atom": -1.129, "energy_above_hull_meV_per_atom": 76, "band_gap_eV": 0.09, "gap_is_direct": false, "least_direct_gap_eV": 0.14, "density_g_per_cm3": 7.94, "volume_Å3_per_atom": 12.3, "magnetic_order": "antiferromagnetic", "kind_of_order_is_decided_in_this_method": true, "net_moment_μB_per_formula_unit": 0.0, "formation_energy_with_spin_orbit_eV_per_atom": -1.05, "band_gap_with_spin_orbit_eV": 0.11, "dimensions_of_bonding": 3, "is_polar": false, "nearest_neighbours_Å": {"Ru–O": 1.95, "Co–O": 1.97, "Bi–O": 2.11}, "neighbours": {"Bi": "6 O (2 at 2.11, 2 at 2.14 and 2 at 2.18 Å) [BiO₆ octahedron, angles 79 to 101°]", "Co": "6 O (2 at 1.97 and 4 at 2.14 Å) [CoO₆ octahedron, angles 69 to 111°]", "Ru": "6 O (2 at 1.95 and 4 at 1.98 Å) [RuO₆ octahedron, angles 75 to 105°]", "O1": "1 Co at 1.97 Å and 2 Bi at 2.14 Å", "O2": "1 Ru at 1.95 Å and 2 Bi at 2.18 Å", "O3": "1 Ru at 1.98 Å, 1 Bi at 2.11 Å and 1 Co at 2.14 Å"}, "shortest_distances_of_other_pairs_Å": {"Bi–Bi": 3.29, "Co–Ru": 3.33, "Bi–Co": 3.7, "Bi–Ru": 3.72}, "lowest_mixture_of_other_formulas": [{"formula": "Bi2RuO6", "space_group": "C2/m", "share_of_atoms": 0.75, "formation_energy_eV_per_atom": -1.267, "structure_is_by_analogy": true}, {"formula": "Co3O4", "space_group": "Fd-3m", "share_of_atoms": 0.194, "formation_energy_eV_per_atom": -1.309, "structure_is_from": "the Materials Project"}, {"formula": "O2", "share_of_atoms": 0.056}], "energy_above_that_mixture_meV_per_atom": 76}, "notes_on_the_results": {"notes": ["Through its 6 O, Bi shares edges with 2 Bi, and corners with 4 Co and 4 Ru. Through its 6 O, Co shares edges with 2 Ru, and corners with 8 Bi. Through its 6 O, Ru shares edges with 2 Co, and corners with 8 Bi.", "The formation energy is relative to rhombohedral Bi, Co's fitted energy, hcp Ru and O₂'s fitted energy.", "In its magnetic order, a distortion shifts atoms by up to 0.03 Å, which is averaged out in the structure that is given.", "Occupations of the d shells' natural orbitals, out of 1 for each spin, with U = 2.3 eV on Co: Co, majority 1.00, 0.99 × 3, 0.95 and minority 0.98, 0.97, 0.15, 0.10, 0.05.", "The electrons with a U may settle in several states, and this is the lowest that a search found in this cell.", "Spin–orbit coupling changes the gap by at most a third, and on average narrows the direct gaps by under a third of the least one, so the bands are taken not to be inverted by it.", "The crystal has moments on Ru, which has no U, and in our tests on such compounds so narrow a gap in r²SCAN+U was typically a seventh of HSE06's."]}, "run_times": {"relaxation_and_ground_state": ["The learned potential PET-OMat, first guess at the structure, which DFT may not use (12 atoms): 13 s on 4 vCPUs (AMD EPYC).", "r²SCAN+U single point, 10 runs: from 11 s (12 atoms, 192 k-points, light settings) to 20 s (12 atoms, 256 k-points, spin-polarised, light settings) on 4 vCPUs (AMD EPYC), summing to 2.7 min.", "r²SCAN+U single point, 12 runs (spin-polarised): from 11 s (24 atoms, 96 k-points, light settings) to 30 s (24 atoms, 120 k-points) on 16 vCPUs (AMD EPYC), summing to 3.5 min.", "r²SCAN+U search for the lowest filling of the orbitals, 2 runs (spin-polarised, light settings): 19 s (24 atoms, 12 k-points) and 47 s (12 atoms, 3×3×3 k-mesh) on 4 vCPUs (AMD EPYC).", "r²SCAN+U relaxation, 3 runs: from 15 s (12 atoms, 256 k-points, 8 steps) to 27 s (24 atoms, 72 k-points, spin-polarised, 5 steps) on 16 vCPUs (AMD EPYC), summing to 68 s.", "r²SCAN+U single point with band energies, 3 runs (24 atoms, spin-polarised): from 14 s (54 k-points, bands at 14 k-points) to 40 s (120 k-points, bands at 121 k-points) on 16 vCPUs (AMD EPYC), summing to 82 s.", "r²SCAN+U+SOC single point with band energies, 2 runs (24 atoms, 54 k-points): 46 s (bands at 14 k-points) and 51 s (with a search for the band edges over many further k-points) on 16 vCPUs (AMD EPYC).", "Together these used 2.3 vCPU-hours."]}}